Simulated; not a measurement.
{"formula": "Zr5Ti7O24", "space_group": "Pc", "property": "point defect", "of": {"defect": "V on Zr's site", "site": ["Zr", "2a", 0, 0.0793, 0]}, "method": {"name": "HSE06 supercell at one k-point, with the atoms held where r²SCAN left them after a search in PBEsol, and corrected for its size", "program": "VASP 6.6.1, with our DFT code for the band gap and the permittivities, and pydefect 0.10.1 for the correction", "known_error": "Twelve levels of V to Ni in five semiconductors, none an oxide or halide, lay 0.2 eV too near the valence band on average and up to 0.75."}, "notes": ["VASP then ran HSE06 on five of the defect's structures and on the perfect cell, with the atoms held. Those are the states that were stable in r²SCAN or might become so, with any other spin that lay lowest in PBEsol but that neither of the two could hold, and the hybrid hasn't tested any other charge. The valence-band top is the perfect cell's highest level, moved by r²SCAN's step from its k-point to the true top, and the gap of 4.8 eV is HSE06's by our DFT code.", "Where V has a partly filled d or f shell, its levels are less sure, since its structures and spins come from semilocal functionals, and a hybrid too can misplace such a shell.", "Only the nearest neighbours are listed, so longer bonds may be left out.", "The remaining notes are on the crystal's structure and ground state.", "In a wide-gap oxide of Ti, V, Nb, Ta, Mo or W, the gap in r²SCAN is typically 0 to 15% below the measured edge of absorption, by our tests."], "caution": "Some of these results are doubtful; see the notes after them.", "structure": {"cell": {"a": 5.352, "b": 14.392, "c": 11.375, "beta": 118.16}, "sites": [["Zr", "2a", 0, 0.0793, 0], ["Zr", "2a", -0.0001, 0.2516, 0.466], ["Zr", "2a", 0.2874, 0.2568, 0.2207], ["Zr", "2a", 0.4994, 0.2549, 0.9707], ["Zr", "2a", 0.7786, 0.251, 0.7159], ["Ti", "2a", 0.2982, 0.4179, 0.6835], ["Ti", "2a", 0.3534, 0.0835, 0.7489], ["Ti", "2a", 0.4155, 0.4204, 0.4347], ["Ti", "2a", 0.4724, 0.0847, 0.4928], ["Ti", "2a", 0.8022, 0.4223, 0.1843], ["Ti", "2a", 0.8403, 0.0845, 0.2418], ["Ti", "2a", 0.9175, 0.419, 0.9337], ["O", "2a", 0.0141, 0.3302, 0.6259], ["O", "2a", 0.0565, 0.34, 0.328], ["O", "2a", 0.072, 0.0065, 0.1698], ["O", "2a", 0.0834, 0.3317, 0.8738], ["O", "2a", 0.0777, 0.0225, 0.4038], ["O", "2a", 0.1894, 0.4887, 0.5177], ["O", "2a", 0.1939, 0.1678, 0.8156], ["O", "2a", 0.198, 0.4902, 0.2686], ["O", "2a", 0.2263, 0.1692, 0.3536], ["O", "2a", 0.2847, 0.1814, 0.065], ["O", "2a", 0.3235, 0.1621, 0.6029], ["O", "2a", 0.4477, 0.3372, 0.5779], ["O", "2a", 0.5115, 0.3382, 0.1253], ["O", "2a", 0.5539, 0.3383, 0.8287], ["O", "2a", 0.5504, 0.0024, 0.6509], ["O", "2a", 0.5774, 0.0079, 0.909], ["O", "2a", 0.5922, 0.3347, 0.3775], ["O", "2a", 0.6928, 0.4904, 0.0182], ["O", "2a", 0.6956, 0.4869, 0.7674], ["O", "2a", 0.6945, 0.1738, 0.3105], ["O", "2a", 0.7139, 0.1636, 0.8478], ["O", "2a", 0.7669, 0.1699, 0.5606], ["O", "2a", 0.8276, 0.1657, 0.1039], ["O", "2a", 0.9457, 0.339, 0.0776]], "relaxed_in": "r²SCAN", "starting_structure": "a calculated one from the Materials Project"}, "values": {"host_band_gap_eV": 4.84, "stable_charges": [1, 0, -1, -2], "transition_levels": [{"charges": "+1/0", "above_valence_band_eV": 2.34, "below_conduction_band_eV": 2.5}, {"charges": "0/-1", "above_valence_band_eV": 3.07, "below_conduction_band_eV": 1.76}, {"charges": "-1/-2", "above_valence_band_eV": 4.53, "below_conduction_band_eV": 0.3}]}, "ground_state": {"method": "r²SCAN", "program": "our DFT code", "energy_above_hull_meV_per_atom": 13, "magnetic_order": "none"}, "notes_on_the_results": {"notes": ["Charges from +1 to −3 were calculated, in a supercell of 144 atoms whose images lie 10.7 Å apart. There, at one mean-value k-point, away from Γ, VASP relaxed 28 defect structures with PBEsol, and then, with r²SCAN, the best at each charge that the defect held. A relaxation stops, often at its first step in the second functional, once it is predicted to gain under 4 meV more in the first or 8 meV in the second, and that gain is counted. One that runs out of steps may have up to 50 meV left. The size correction (after Kumagai and Oba) uses a static permittivity of 22 to 65 by axis. Of three sites it is on the one that is lowest at a charge of +1, by 1.37 and 1.60 eV in PBEsol. Its other charges were started only there, and on another site its levels may differ. Of the five sites that Zr has, only three were calculated.", "As the Fermi level rises through the gap, the defect's charge goes from +1 to 0, then −1, then −2. (+1/0) lies 2.34 eV above the valence-band top and 2.50 eV below the conduction-band bottom. (0/−1) lies 3.07 eV above the valence-band top and 1.76 eV below the conduction-band bottom. (−1/−2) lies 4.53 eV above the valence-band top and 0.30 eV below the conduction-band bottom.", "Counting from the valence-band top, the study from r²SCAN's energies, in the same gap, has (+1/0) at 2.80 eV; (0/−1) at 3.38 eV; (−1/−2) at 4.18 eV.", "At a charge of +1, it has 6 O at 1.73 to 2.14 Å, where Zr had 6 O at 1.99 to 2.24 Å. At a charge of 0, with one unpaired electron and 91% of the atoms' spin on one V, it has 6 O at 1.82 to 2.12 Å, where Zr had 6 O at 1.99 to 2.24 Å. At a charge of −1, with two unpaired electrons and 93% of the atoms' spin on one V, it has 6 O at 1.92 to 2.08 Å, where Zr had 6 O at 1.99 to 2.24 Å. At a charge of −2, with three unpaired electrons and 77% of the atoms' spin on one V, it has 6 O at 1.98 to 2.09 Å, where Zr had 6 O at 1.99 to 2.24 Å.", "In HSE06 some of the charge is in a band at a charge of −3, so that state is left out.", "At a charge of −2, HSE06 leaves a force of 0.8 eV/Å, net of any in the perfect cell, on an atom, so that state might gain up to some tenths of an eV by relaxing.", "These further numbers aren't settled. A state at a charge of −3 isn't counted, since some of the charge is in a band. If it is counted, then by HSE06's own states, at +1, 0, −1, −2 and −3, (−2/−3) lies 0.09 eV below the conduction-band bottom. The energy of so spread an electron depends on the cell. At its one k-point, the perfect crystal's lowest empty level lies 0.00 eV above the conduction-band bottom, and the electron gains up to 0.08 eV by exchange with itself.", "In the study in r²SCAN, the last electron at a charge of −2 is bound hardly more deeply, if at all, than one that traps itself in the perfect crystal, which gains 0.54 eV with its self-interaction avoided. So it may belong or pass to the host, and that charge may not be stable. In such a compound of Ti, HSE06's gap may be too wide as well as too narrow, and the levels' depths err with it."]}, "run_times": {"this_property": ["Our DFT code, r²SCAN single point (72 atoms, 20 k-points): 83 s on 4 vCPUs (Intel Xeon 6975P-C).", "Our DFT code, HSE06 single point with band energies (72 atoms, 8 k-points, bands at 3 k-points): 11 min on 32 vCPUs (Intel Xeon).", "Our DFT code, r²SCAN single point with band energies (72 atoms, 24 k-points, bands at 4 k-points): 99 s on 4 vCPUs (AMD EPYC 9R45).", "Our DFT code, r²SCAN DFPT Γ-point phonons, permittivity and Born charges with their ground state (72 atoms, 20 k-points, further k-points of its own for the field's response): 17 min on 16 vCPUs (AMD EPYC).", "pydefect, finite-size charge corrections, 33 runs: 2 to 6 s each on 4 vCPUs, summing to 1.9 min.", "Its runs, timed or not, include those on the perfect crystal, and the semilocal search for the defect's structures."]}}